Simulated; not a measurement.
{"formula": "Ca2Pd2Sb", "space_group": "C2/c", "property": "electric field gradients and quadrupole couplings", "method": {"name": "r²SCAN", "program": "our DFT code", "known_error": "In our tests on 74 crystals, 83 quadrupole couplings of various elements lay typically 10% from the measured ones, and within 25% four times in five, though small ones can be far off."}, "notes": ["The gradients are for atoms at rest. Vzz is the tensor's principal value of largest size. A coupling is the size of eQVzz/h, for the isotope's tabulated quadrupole moment Q (Stone, IAEA, INDC(NDS)-0833, 2021).", "Spin–orbit coupling is left out, which can move the gradients at and beside Sb. In our tests it moved some heavy elements' by next to nothing, and Bi's in Bi₂Se₃ by over half.", "The gradient at Pd is what is left of large parts that cancel. In our repeats of gradients over 0.3 × 10²¹ V/m² that passed our other checks, our DFT code's and VASP's sizes differed by over a quarter at 3 of 36 sites of Pd and 12 of 55 of Pt."], "caution": "Some of these results are doubtful; see the notes after them.", "values": {"sites": {"Ca": {"Vzz_1e21_V_per_m2": 1.79, "asymmetry": 0.7, "isotope": "43Ca", "quadrupole_coupling_size_MHz": 1.77, "highest_NQR_line_MHz": 0.358}, "Pd": {"Vzz_1e21_V_per_m2": 15.2, "asymmetry": 0.43, "isotope": "105Pd", "quadrupole_coupling_size_MHz": 243, "highest_NQR_line_MHz": 70.4}, "Sb": {"Vzz_1e21_V_per_m2": 10.6, "asymmetry": 0.25, "Vzz_axis": "at 88° to its shortest bond (to Pd)", "isotope": "121Sb", "quadrupole_coupling_size_MHz": 140, "highest_NQR_line_MHz": 41.4}}}, "structure": {"cell": {"a": 9.951, "b": 5.66, "c": 8.228, "beta": 103.85}, "sites": [["Ca", "8f", 0.1506, 0.1478, 0.1516], ["Pd", "8f", 0.1309, 0.3744, 0.4918], ["Sb", "4e", 0, 0.6754, 0.25]], "relaxed_in": "r²SCAN", "starting_structure": "a calculated one, made by putting other elements into a structure from the Materials Project or the Crystallography Open Database and relaxing it with the learned potential PET-OMat"}, "ground_state": {"method": "r²SCAN", "program": "our DFT code", "energy_above_hull_meV_per_atom": 34, "magnetic_order": "none"}, "notes_on_the_results": {"notes": ["By Löwdin's projections, Sb's p orbital along the axis of Vzz holds 1.20 electrons, and the two across it 1.33 each on average. These counts move charge from anions to cations, so they compare only between sites with like neighbours, and to about 0.03 electron. In our tests an imbalance of under 0.2 electron followed the gradient poorly.", "At Ca and Pd, a coarser mesh of k-points may change the gradient by up to a quarter, or by 0.04 × 10²¹ V/m² where it is small."]}, "run_times": {"this_property": ["Our DFT code, r²SCAN single point with electric field gradients, 2 runs (10 atoms): 19 s (847 k-points) and 36 s (1,920 k-points) on 16 vCPUs (AMD EPYC).", "Our DFT code, r²SCAN single point (10 atoms, 405 k-points): 17 s on 16 vCPUs (AMD EPYC).", "Together these used 19 vCPU-minutes."]}}